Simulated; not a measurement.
{"property": "formation energy and charge levels of a defect in a 2D semiconductor or insulator", "host": "monolayer HfSe₂ (1T)", "formula": "HfSe2", "defect": "S on a site of Se", "symbol": "S_Se", "series": ["Atoms on a site of Se, in monolayer HfSe₂, with what is put in changing", "Monolayers with S on the site of an anion, with the host changing"], "method": "Plane-wave PAW DFT in our DFT code, on a free-standing monolayer that repeats only in its plane, with no symmetry and no vibrations. r²SCAN+rVV10 made 57 rough relaxations in a cell of 36 sites at one k-point, from different sites, remade bonds, random moves and net spins, and from the lowest neutral shapes among 120 relaxations in the learned potential PET-MAD and in another. r²SCAN+rVV10 relaxed the lowest few at each charge in the main cell of 108 sites at Γ, and HSE06, which has no dispersion here, relaxed the lowest few of those, and each charge's shape at the next. r²SCAN+rVV10 also tried HSE06's lowest. rev-vdW-DF2 relaxed only r²SCAN+rVV10's lowest, or failing that HSE06's. Each of these three functionals has its own lattice, which is held. Forces were brought under 0.025 eV/Å. The charges from −2 to +2 were tried. The screened hybrid is a single point on HSE06's structure. It is r²SCAN with a share of exact exchange that follows the sheet's calculated screening, from 8% at short range to 100% at long range. Spin–orbit coupling is only in the values that name it, which are single points with any moment along the normal. Each listed charge's lowest state in the main cell was tested by our DFT code's search for lower electronic states. A charged cell is corrected to a lone defect by our own form of the dielectric-slab correction (after Komsa and others, Phys. Rev. X 4, 031044), with r²SCAN+rVV10's static polarisabilities and the far atoms' potentials.", "lab_check_and_known_error": "This kind missed its lab check for levels, sites and ionisation energies, and passed it for the type of doping. The levels were measured by tunnelling in Mo and W dichalcogenides on substrates, while these sheets are free, and are themselves uncertain by 0.1 to 0.35 eV. With spin–orbit shifts added, HSE06's one-electron levels missed 21 measured depths by 0.30 eV on average (14% of the gap, against a mark of 10%), mostly by being shallower, and ordered 87% of clearly different pairs rightly. Its charge transition levels missed 12 by 0.29 eV (15%), the screened hybrid's by 0.27 (14%), and both ordered only 55% rightly. HSE06 had the measured type of doping in 24 of 26 cases, and the site, shape or spin in 10 of 14, some of them measured on thicker crystals, and two hosts' ionisation energies missed by 3% on average. Before doubtful measurements were set aside those were 25 of 29, 10 of 15 and, for three hosts, 6%. No formation energy was checked against a measurement. In r²SCAN+rVV10, and mostly in Mo and W dichalcogenides, a cell about twice as large moved formation energies and levels by 0.02 eV on average (under 1% of the mean energy or gap), though a shallow carrier's can move by 0.2. In that functional VASP repeated 49 formation energies to 0.02 eV on average (0.7% of their mean size), and 99 levels to under 0.01 eV (0.3% of the gap). In 59 cases from across this kind, a search with three times the starts found an HSE06 state that was over 0.1 eV lower (4% of a typical gap) at 10 of 195 charges, by up to 0.85 eV, though at none in a Mo or W dichalcogenide.", "definitions": "A defect counts as named while its guests stay near their sites and no other atom leaves its own by most of a bond. Other defects of the same atoms, such as swaps, weren't searched in full. Charge transition levels are thermodynamic, between the lowest shapes and spins found at each charge, and include the weakly screened energy of charging a sheet in vacuum. Of the band gaps, only the screened hybrid's and G₀W₀'s have that energy too, so a level just beyond another method's edge (a negative depth) can be inside a free sheet's gap. The screened hybrid's depths can be a few tenths of an eV too large, as its gap is mostly wider than G₀W₀'s and lacks spin–orbit coupling. A substrate or a dielectric would narrow the gap, and make donors and acceptors shallower. A carrier spreads over the cell if its mean weight on the outer half of the atoms is over 60% of that on all. A charge that is only such a carrier isn't counted, and a method that doesn't hold a charge has no value for its levels. A defect that is positive at mid-gap acts as a donor, and one that is negative as an acceptor, while a neutral one may still be a deep trap. There two charges are given where a level lies within 0.1 eV, and a neutral defect's spread carrier counts as given up. The screening length is 2π times the in-plane polarisability. One-electron levels are Kohn–Sham eigenvalues above that method's valence band, aligned by the far atoms with no charge correction. They're among the ten bands on either side of the last filled one, less those that spread over the cell. Without spin or spin–orbit coupling each holds two electrons. HSE06's solid reservoirs have r²SCAN+rVV10's cells, which are scaled to its own minimum unless they hold layers, chains or molecules. In a limit that is rich in one of the host's elements, the monolayer sets the other's, and no further compound is considered. A method in which the monolayer is unstable against its elements has no such limits. Heights count from the bent sheet, and nearest atoms are in Å from the defect's middle, with z along the normal. Moments are Hirshfeld's. A small v is a vacancy.", "notes": ["In r²SCAN+rVV10 the level to the charge +2 lies well inside the valence band, and isn't listed.", "At the charge +1, r²SCAN+rVV10 didn't hold a further hole at the defect.", "At the charge -1, HSE06 didn't hold a further electron at the defect.", "At the charge -2, r²SCAN+rVV10 didn't hold a further electron at the defect."], "host_values": {"lattice_constants_Å": {"HSE06": [3.771], "r²SCAN+rVV10": [3.755], "rev-vdW-DF2": [3.75]}, "bonds_in_HSE06_Å": {"Hf–Se": [2.68]}, "band_gap_eV": {"HSE06": 1.36, "screened hybrid": 2.06, "r²SCAN+rVV10": 0.95, "rev-vdW-DF2": 0.57, "r²SCAN+rVV10 with spin–orbit coupling": 0.78, "G₀W₀ from r²SCAN, on HSE06's structure": 2.03}, "valence_band_from_the_vacuum_eV": {"HSE06": -6.14, "screened hybrid": -6.49, "r²SCAN+rVV10": -5.9, "rev-vdW-DF2": -5.69, "r²SCAN+rVV10 with spin–orbit coupling": -5.71}, "static_screening_length_in_r²SCAN+rVV10_Å": 133.8, "formation_energy_eV_per_formula_unit": {"HSE06": -4.65, "r²SCAN+rVV10": -4.4, "rev-vdW-DF2": -3.82}}, "formation_energy_when_neutral_eV": {"from α-S and solid Se (P3_121)": {"HSE06": -0.34, "r²SCAN+rVV10": -0.41, "rev-vdW-DF2": -0.46}, "on the two limits": "They are lower bounds, since a guest's own compounds with the host's elements may form first, which can raise them by several eV.", "Hf-rich, with S from α-S": {"HSE06": -2.66, "r²SCAN+rVV10": -2.61, "rev-vdW-DF2": -2.37}, "Se-rich, with S from α-S": {"HSE06": -0.34, "r²SCAN+rVV10": -0.41, "rev-vdW-DF2": -0.46}}, "charge_with_the_Fermi_level_at_mid_gap": {"HSE06": "0", "screened hybrid": "0", "r²SCAN+rVV10": "0", "rev-vdW-DF2": "0"}, "charges_stable_within_the_gap": {"HSE06": [0], "screened hybrid": [0]}, "charge_transition_levels": [], "agreement_of_the_methods": "HSE06, r²SCAN+rVV10 and rev-vdW-DF2 agree on the sign of the formation energy from the elements, and span 0.12 eV, or 26% of the largest. HSE06, screened hybrid, r²SCAN+rVV10 and rev-vdW-DF2 agree on its charge at mid-gap.", "states": [{"charge": 0, "method": "HSE06", "net_spin_μB": 0, "structure": "One S lies 0.21 Å inwards from a site of Se, with 3 Hf at 2.55 Å.", "Bader_charges_e": ["S -1.17"], "one_electron_levels_in_the_gap_eV": {"HSE06": [], "r²SCAN+rVV10 with spin–orbit coupling": []}, "nearest_atoms": ["S 0.00 0.00 1.33", "Hf 0.00 -2.15 -0.03", "Hf 1.86 1.08 -0.03", "Hf -1.87 1.08 -0.03", "Se 0.00 2.19 -1.60", "Se 1.90 -1.10 -1.60", "Se -1.90 -1.10 -1.60", "Se 1.87 -3.25 1.54", "Se -1.88 3.24 1.54", "Se 3.75 0.00 1.54", "Se -1.87 -3.25 1.54", "Se -3.75 0.00 1.54", "Se 1.88 3.25 1.54"]}], "run_times": ["r²SCAN+rVV10 single point in our DFT code (36 atoms): 17 s on 4 vCPUs (AMD EPYC).", "r²SCAN+rVV10 rough relaxations of the search, up to eight in turn, in our DFT code, 15 runs (36 atoms): 41 to 652 s each on 4 vCPUs (AMD EPYC, Intel Xeon).", "relaxations with a learned potential, and not DFT (36 atoms): 2 s on one shared H100.", "relaxations with the learned potential PET-MAD, and not DFT (36 atoms): 81 s on 16 vCPUs (AMD EPYC).", "r²SCAN+rVV10 single point in our DFT code, 3 runs (108 atoms): 53 to 137 s each on 16 vCPUs (AMD EPYC, Intel Xeon).", "r²SCAN+rVV10 relaxation in our DFT code, 10 runs (108 atoms): 80 to 471 s each on 16 vCPUs (AMD EPYC, AMD EPYC 9755, Intel Xeon).", "HSE06 single point in our DFT code (108 atoms): 14 s on one H200.", "HSE06 relaxation in our DFT code, 2 runs (108 atoms): 14 to 28 s each on one H100.", "HSE06 search for a lower electronic state in our DFT code (108 atoms): 53 s on one H200.", "r²SCAN+rVV10 search for a lower electronic state in our DFT code (108 atoms): 412 s on 16 vCPUs (Intel Xeon).", "screened hybrid single point in our DFT code (108 atoms): 35 s on one H200.", "screened hybrid single point with a search for a lower electronic state in our DFT code (108 atoms): 58 s on one H200.", "rev-vdW-DF2 single point in our DFT code (108 atoms): 38 s on 16 vCPUs (AMD EPYC).", "rev-vdW-DF2 relaxation with a search for a lower electronic state in our DFT code (108 atoms): 75 s on 16 vCPUs (AMD EPYC).", "r²SCAN+rVV10 spin–orbit single point in our DFT code (108 atoms): 21 s on one H100.", "r²SCAN+rVV10 spin–orbit single point with a search for a lower electronic state in our DFT code (108 atoms): 24 s on one H200."]}